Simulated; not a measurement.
{"formula": "Ba2P2S6", "space_group": "P2_1/c", "property": "point defect", "of": {"defect": "N on S's site", "site": ["S", "4e", 0.1369, 0.2054, 0.9622]}, "method": {"name": "r²SCAN+rVV10 supercell at one k-point, searched from several starting structures in PBEsol, corrected for its size, and set against HSE06's band edges", "program": "VASP 6.6.1, with our DFT code for the band edges and the permittivity, and pydefect 0.10.1 for the correction", "known_error": "Twenty-four acceptors' levels were 0.26 eV from measured ones on average, and mostly too deep; formation energies were 0.5 eV off for Schottky and Frenkel pairs, nearly all in halides, and a like calculation of neutral oxygen vacancies was 0.8 eV off."}, "notes": ["Charges from +3 to −1 were calculated, in a supercell of 60 atoms whose images lie 10.1 Å apart. There, at one mean-value k-point, away from Γ, VASP relaxed 17 defect structures with PBEsol, and then, with r²SCAN+rVV10, the best at each charge that the defect held. A relaxation stops, often at its first step in the second functional, once it is predicted to gain under 4 meV more in the first or 8 meV in the second, and that gain is counted. One that runs out of steps may have up to 50 meV left. The size correction (after Kumagai and Oba) uses a static permittivity of 8.2 to 9.1 by axis. Of three sites it is on the one that is lowest at a charge of −1, by 0.15 and 0.19 eV in PBEsol. Its other charges were started only there, and on another site its levels may differ.", "The remaining notes are on the crystal's structure and ground state.", "The gap in r²SCAN+rVV10 is typically 20 to 30% too narrow, by our tests."], "caution": "Some of these results are doubtful; see the notes after them.", "structure": {"cell": {"a": 6.738, "b": 7.568, "c": 11.951, "beta": 123.17}, "sites": [["Ba", "4e", 0.2103, 0.0932, 0.2497], ["P", "4e", 0.1067, 0.6154, 0.061], ["S", "4e", 0.1369, 0.2054, 0.9622], ["S", "4e", 0.283, 0.7023, 0.9784], ["S", "4e", 0.3136, 0.5265, 0.2508]], "relaxed_in": "r²SCAN+rVV10", "starting_structure": "a measured one from the Crystallography Open Database"}, "values": {"host_band_gap_eV": 4.3, "stable_charges": [1, 0, -1], "transition_levels": [{"charges": "+1/0", "above_valence_band_eV": 0.85, "below_conduction_band_eV": 3.45}, {"charges": "0/-1", "above_valence_band_eV": 1.32, "below_conduction_band_eV": 2.98}], "formation_energy_with_fermi_level_at_valence_band_top_eV": {"+2": 2.0, "+1": 1.57, "0": 2.41, "-1": 3.73}, "formation_energy_with_fermi_level_in_mid_gap_eV": 1.59, "growth_for_these_energies": {"favours_the_defect": "most", "chemical_potentials_from_elements_at_0_K_eV": {"N": -1.03, "S": -1.06}, "in_equilibrium_with": ["N₂ gas at 1000 K and 1 bar", "elemental P", "solid BaS from the Materials Project"]}, "unpaired_electrons": {"+1": 0, "0": 1, "-1": 0}, "capture_of_a_carrier": {"charge_before": 0, "captures": "electron", "zero_phonon_line_eV": 2.98, "relaxation_energy_eV": 1.01, "mean_phonon_energy_meV": 44, "huang_rhys_factor": null, "classical_barrier_to_nonradiative_capture_eV": 0.95, "emission_peak_if_radiative_eV": 1.96, "emission_width_at_300_K_eV": 0.6}}, "ground_state": {"method": "r²SCAN+rVV10", "program": "our DFT code", "energy_above_hull_meV_per_atom": 0, "magnetic_order": "none"}, "notes_on_the_results": {"notes": ["Aligned by the mean electrostatic potential, HSE06's valence-band top lies 0.43 eV below r²SCAN+rVV10's, and its conduction-band bottom 0.29 eV above r²SCAN+rVV10's, whose gap is 3.57 eV with the supercell's settings. Unless it is said below, a deep level stays put while those edges move, so its depth changes by that edge's shift.", "At a charge of −1, it has 1 P at 1.56 Å, where S had 1 P at 2.03 Å, and lies 0.4 Å off the site. At a charge of 0, with one unpaired electron and 69% of the atoms' spin on one N, it has 1 P at 1.60 Å, where S had 1 P at 2.03 Å, and lies 0.8 Å off the site. At a charge of +1, it has 1 P at 1.63 Å and 1 S at 1.87 Å, where S had 1 P at 2.03 Å, and lies 1.4 Å off the site.", "At a charge of 0 the defect can capture an electron from the conduction-band bottom, which frees 2.98 eV. The atoms then move, by 6.8 amu^½ Å in mass-weighted distance, and give 1.01 eV to phonons, so the emission peaks at 1.96 eV. Of that relaxation, 0.19 eV is the correction for the cell's size, mostly for the ions' polarisation beyond it. The motion and its forces are only those within the cell. By the forces that set off that motion, the phonons' mean energy is 44 meV, and so the Huang–Rhys factor is 23. That makes the band 0.50 eV wide at half its height in the cold, and 0.60 eV at 300 K. The two states' parabolas cross 0.95 eV up, which is the classical barrier to capture without light. Any error in HSE06's gap passes into these energies. Stiff modes rule the phonons' mean energy, and far softer ones the atoms' motion, so that Huang–Rhys factor can't be trusted. The electron is taken from its band's edge, though by this method it first traps itself in this crystal, by 0.58 eV, which would lower the zero-phonon line by as much. In our tests in GaN, this method's emission peaks were 0.15 to 0.9 eV too low.", "N₂ is taken as no richer than at 1000 K and 1 bar, and all else is at 0 K. With the Fermi level less than 0.56 eV below the conduction-band bottom its energy is below zero, so it would form until it had pushed the Fermi level back.", "At a charge of +2, where it isn't stable, the last carriers may be the band's own, which only so small a cell holds near the defect. Only the nearest neighbours are listed, so longer bonds may be left out. HSE06 often makes so wide a gap too narrow, by a few tenths of an eV or, in the widest, by over 2 eV, so levels may lie further from one edge or both than is given, and one just inside the true gap may be missed. The edges' error also passes into the formation energies of charged states, and of those with a shallow or localised carrier."]}, "run_times": {"this_property": ["Our DFT code, r²SCAN single point (20 atoms, 24 k-points): 14 s on 4 vCPUs (AMD EPYC).", "Our DFT code, r²SCAN single point (20 atoms, 72 k-points): 11 s on 16 vCPUs (AMD EPYC).", "Our DFT code, r²SCAN single point with band energies, 2 runs (20 atoms, 24 k-points): 9 s (bands at 31 k-points) and 14 s (bands at 52 k-points) on 16 vCPUs (AMD EPYC).", "Our DFT code, r²SCAN single point with band energies (20 atoms, 36 k-points, bands at 4 k-points): 16 s on 4 vCPUs (AMD EPYC).", "Our DFT code, HSE06 single point with band energies (20 atoms, 12 k-points, bands at 5 k-points): 3.0 min on 16 vCPUs (AMD EPYC).", "Our DFT code, r²SCAN DFPT Γ-point phonons, permittivity and Born charges with their ground state (20 atoms, 24 k-points, further k-points of its own for the field's response): 62 s on 16 vCPUs (AMD EPYC).", "pydefect, finite-size charge corrections, 19 runs: 2 to 3 s each on 4 vCPUs, summing to 41 s.", "Its runs, timed or not, include those on the perfect crystal, and any on an element, but not those behind its hull of competing phases."]}}